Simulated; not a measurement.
{"formula": "Ca5ZnO6", "space_group": "C2/m", "property": "relaxed structure and formation energy", "method": {"name": "r²SCAN", "program": "dft", "known_error": "On oxides and halides in our tests, it missed measured formation enthalpies by 0.07 eV per atom and volumes by 1% on average. Its competing phases and elements may have used one too. Put on one zero, their energies agreed within 0.13 meV per atom in nine of ten, but about one magnetic run in fifty ended in another state."}, "notes": ["A learned potential took the relaxation's first steps, and DFT finished it. No distortion of lower symmetry was looked for, except any that an order of spins or orbitals brings, so the crystal may be unstable against one.", "The hull is built from a list of measured and predicted phases of these elements, in the same method. Most of those were relaxed by a learned potential and then loosely by DFT, which in a few left the potential's cell as it was.", "A label such as Ca1 counts that element's sites, in the structure's order.", "The formation energy is relative to fcc Ca, hcp Zn and O₂ molecules.", "Our list of phases has no other structure of this formula, so none was compared.", "The gap in r²SCAN is typically 20 to 30% too narrow, by our tests."], "structure": {"cell": {"a": 5.769, "b": 10.009, "c": 5.758, "beta": 109.37}, "sites": [["Ca", "2a", 0, 0, 0], ["Ca", "4g", 0, 0.3361, 0], ["Ca", "4h", 0, 0.1672, 0.5], ["Zn", "2d", 0, 0.5, 0.5], ["O", "4i", 0.2589, 0, 0.7417], ["O", "8j", 0.2444, 0.3381, 0.7465]], "relaxed_in": "r²SCAN", "before_relaxation": {"source": "a calculated one from the Alexandria database", "space_group": "C2/m", "cell": {"a": 5.83, "b": 10.115, "c": 5.82, "beta": 109.36}, "sites": [["Ca", "2a", 0, 0, 0], ["Ca", "4g", 0, 0.3362, 0], ["Ca", "4h", 0, 0.1673, 0.5], ["Zn", "2d", 0, 0.5, 0.5], ["O", "4i", 0.2571, 0, 0.7435], ["O", "8j", 0.2457, 0.3371, 0.7476]]}}, "values": {"formation_energy_eV_per_atom": -2.897, "energy_above_hull_meV_per_atom": 58, "cohesive_energy_eV_per_atom": 5.31, "band_gap_eV": 4.18, "gap_is_direct": true, "least_direct_gap_eV": 4.18, "density_g_per_cm3": 3.83, "volume_Å3_per_atom": 13.07, "magnetic_order": "none", "dimensions_of_bonding": 3, "is_polar": false, "nearest_neighbours_Å": {"Zn–O": 2.27, "Ca–O": 2.34}, "neighbours": {"Ca1": "6 O (4 at 2.35 and 2 at 2.43 Å) [CaO₆ octahedron]", "Ca2": "6 O (4 at 2.34 and 2 at 2.43 Å) [CaO₆ octahedron]", "Ca3": "6 O (4 at 2.36 and 2 at 2.37 Å) [CaO₆ octahedron]", "Zn": "6 O (2 at 2.27 and 4 at 2.30 Å) [ZnO₆ octahedron]", "O1": "1 Zn at 2.27 Å and 5 Ca (2 at 2.34, 2 at 2.36 and 1 at 2.43 Å)", "O2": "1 Zn at 2.30 Å and 5 Ca at 2.34 to 2.43 Å"}, "shortest_distances_of_other_pairs_Å": {"Ca–Ca": 3.28, "Ca–Zn": 3.31}, "lowest_mixture_of_other_formulas": [{"formula": "CaO", "space_group": "Fm-3m", "share_of_atoms": 0.833, "formation_energy_eV_per_atom": -3.219, "structure_is_from": "the Materials Project"}, {"formula": "ZnO", "space_group": "P6_3mc", "share_of_atoms": 0.167, "formation_energy_eV_per_atom": -1.636, "structure_is_from": "the Materials Project"}], "energy_above_that_mixture_meV_per_atom": 58}, "notes_on_the_results": {"notes": ["Through their 6 O, Ca1 and Ca2 each share edges with 10 Ca and 2 Zn, and corners with 4 Ca (Ca–O–Ca 176 to 178°) and 2 Zn. Through its 6 O, Ca3 shares edges with 9 Ca and 3 Zn, and corners with 6 Ca (Ca–O–Ca 176 to 178°). Through its 6 O, Zn shares edges with 12 Ca, and corners with 6 Ca.", "The relaxed crystal is itself among the listed phases, one from Alexandria.", "No moments survive from a start with parallel spins.", "The band gap is direct, at Γ."]}, "run_times": {"relaxation_and_ground_state": ["The learned potential PET-MAD, first guess at the structure, which DFT may not use (12 atoms): 13 s on 4 vCPUs (AMD EPYC).", "r²SCAN single point, 2 runs (12 atoms): 11 s (4×4×4 k-mesh, spin-polarised) and 14 s (294 k-points) on 4 vCPUs (AMD EPYC).", "r²SCAN relaxation (12 atoms, 4×4×4 k-mesh, 4 steps): 9 s on 4 vCPUs (AMD EPYC).", "r²SCAN single point with band energies (12 atoms, 4×4×4 k-mesh, bands at 136 k-points): 9 s on 16 vCPUs (AMD EPYC).", "r²SCAN single point with band energies (12 atoms, 4×4×4 k-mesh, bands at 5 k-points): 7 s on 4 vCPUs (AMD EPYC).", "Together these used 6.0 vCPU-minutes."]}}